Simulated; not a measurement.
{"formula": "Hf4InC2Bi", "space_group": "P-6m2", "property": "plasma frequency and Fermi velocity", "method": {"name": "r²SCAN", "program": "The DFT code and BoltzTraP2 26.3.1", "known_error": "In our tests on 28 metals, its plasma frequencies missed the measured ones by 13% in the median and were mostly too high, most of all in the magnets Fe and FeSn, at 1.7 and 2.6 times the measured."}, "notes": ["BoltzTraP2 interpolated the bands from 1897 irreducible k-points. The sums over the Fermi surface are at 300 K, without spin–orbit coupling. The plasma frequency is Drude's, unscreened. All electrons are taken to have one mean free path λ, which isn't calculated. Correlations that make electrons heavier are left out."], "structure": {"cell": {"a": 3.371, "c": 14.504}, "sites": [["Hf", "2g", 0, 0, 0.3344], ["Hf", "2h", "1/3", "2/3", 0.1693], ["In", "1a", 0, 0, 0], ["C", "2i", "2/3", "1/3", 0.2523], ["Bi", "1d", "1/3", "2/3", 0.5]], "relaxed_in": "r²SCAN", "starting_structure": "a calculated one from the Open Quantum Materials Database"}, "values": {"plasma_frequency_eV": 4.4, "rms_fermi_velocity_1e5_m_per_s": 7.27, "resistivity_times_mean_free_path_1e-16_ohm_m2": 18.8, "lowest_plasma_frequency_eV": 1.82, "highest_plasma_frequency_eV": 5.23, "resistivity_times_mean_free_path_along_best_axis_1e-16_ohm_m2": 13.5, "resistivity_times_mean_free_path_along_worst_axis_1e-16_ohm_m2": 89.1}, "ground_state": {"method": "r²SCAN", "program": "dft", "energy_above_hull_meV_per_atom": 34, "magnetic_order": "none"}, "notes_on_the_results": {"notes": ["The plasma frequency is 5.23 eV in the ab plane and 1.82 along c, with a root mean square of 4.40. On their own k-mesh, these sums have 0.25 states per eV and atom at the Fermi level.", "The resistivity times λ is 13.5 × 10⁻¹⁶ Ω m² in the ab plane and 89.1 along c, with a harmonic mean of 18.8."]}, "run_times": {"this_property": ["r²SCAN single point with band energies, 2 runs (8 atoms, 432 k-points): 24 s (bands at 72 k-points) and 31 s (bands at 120 k-points) on 4 vCPUs (AMD EPYC).", "r²SCAN single point with band energies, 7 runs (8 atoms, 432 k-points): from 22 s (bands at 300 k-points) to 53 s (bands at 1,897 k-points) on 16 vCPUs (AMD EPYC), summing to 3.4 min.", "BoltzTraP2, band interpolation and Boltzmann transport, 5 runs (8 atoms, 7 bands): from 8 s (72 irreducible k-points) to 45 s (1,897 irreducible k-points) on 4 vCPUs (AMD EPYC), summing to 85 s.", "Together these used 64 vCPU-minutes."]}}